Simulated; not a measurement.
{"material": "amorphous SiO₂/largely crystalline HfO₂ with an oxide layer of 75% Sr and 25% In", "family": "dipole layers between amorphous silica and largely crystalline hafnia", "design": {"dopant": "Sr", "codopant": "In", "share": 25}, "added_cations_1e14_per_cm2": {"In": 1.81, "Sr": 5.44}, "method": "Learned potentials made this structure. NEP89 quenched the two films, and PET-MAD relaxed them, and then, with every mass set to 25 u, melted the middle of the stack at 5000 K, held it at 3200 K for 4.5 ps, cooled it to 1400 K in 9 ps and then to 100 K, and relaxed it. r²SCAN at 500 eV (PAW, Γ point, dipole correction) then relaxed it for up to 12 steps, towards 0.12 eV/Å. Atoms tagged 0 stayed where the potentials put them, and those tagged 2 moved as one body. The undoped stacks' and crystalline oxides' values were calculated beforehand in the DFT code, with the same PAW files. A threshold shift is the vacuum step of a blank, which is the same stack with a layer of HfO₂, less this stack's.", "check_against_measurements": "This method missed its check: for six elements, differences between mean shifts were 0.32 V off, where 0.25 was allowed and predicting no change gives 0.44. That supports a large change's direction, and not its size. The other quantities are unchecked. No measured shift was compared for In. Measured with Sr alone, in other stacks: the most negative of five caps of unknown dose (Kirsch et al., Applied Physics Letters, 2008), whose shifts were 0.25 to 0.6 V in size (Sivasubramani et al., VLSI Symposium 2007).", "limits": "There is no silicon channel, gate metal or fixed charge, and the layer was put at the interface by hand. The potentials have no explicit long-range electrostatics. PET-MAD's energies favour large dipoles more than r²SCAN's do, so it probably exaggerates differences between layers. The slab's free faces can set its gap. The melt's height is fixed by an assumed volume for each oxide, which the added thickness mostly repeats.", "note": "This is one small glass. Its step scatters from glass to glass by 0.6 to 1.2 V, depending on the layer, so only the mean of many is a prediction. A state's shares are as the DFT code divides it among the atoms, and another division would give other shares.", "zero_of_the_shifts": "The blank only adds HfO₂ to HfO₂, which should shift nothing, yet its vacuum step lies 0.26 ± 0.05 V from that of the stack with no layer, for an unknown cause. So the zero of these shifts is unsure by about that much, and those from the blank were mostly more negative than the measured ones.", "threshold_shift_of_all_cells_V": {"mean": -1.067, "standard_error": 0.08, "cells": 127, "mean_from_the_stack_with_no_layer": -0.805}, "r2SCAN": {"vacuum_step_hafnia_less_silica_eV": -0.971, "slab_gap_eV": 3.855, "highest_filled_state_shares": {"O": 0.93, "Si": 0.01, "Hf": 0.01, "Sr": 0.04, "In": 0.02}, "lowest_empty_state_shares": {"O": 0.57, "Si": 0.02, "Hf": 0.21, "Sr": 0.05, "In": 0.16}, "threshold_shift_V": -0.647, "largest_force_left_eV_per_angstrom": 0.104, "dopants": {"In": {"effective_coordination_number": 4.73, "oxygen_bond_angstrom": 2.117, "share_of_its_oxygens_on_Si": 0.0, "share_of_its_oxygens_on_Hf": 0.78}, "Sr": {"effective_coordination_number": 5.27, "oxygen_bond_angstrom": 2.501, "share_of_its_oxygens_on_Si": 0.54, "share_of_its_oxygens_on_Hf": 0.5}}, "Si_O_Si_bridges": 42, "oxygens_on_one_Si": 12, "O_O_bonds": 0}, "structure_from_the_learned_potentials": {"cell_angstrom": [10.5, 10.5, 29.0], "elements": "O O O O O O Si Si O Si Si O Si Si O O O Si O O O O O Si O Si O O O O O O Si O O Si Si Si O Si O O O O Si O O O Si O O Si Si Si O Si O O O Si O Si O O O Si O O O Si O O O Hf O Hf O O Hf O O O O O Hf Hf O O O O O O Hf O Hf O O O O Hf O O O O O O Hf Hf Hf Hf O O Hf O O O Hf Hf O O O Hf O O O Hf Hf Hf O Hf O O O Hf Hf O O Hf O O O O O Hf O O O Sr Sr Sr O Sr In O O Sr Sr In O O O", "tags": "01001011010111000000111110000110010111011001010100001110001000111111111121122112221212221211211211112221111212112222212221212222212112111211211111111111111111111", "positions_angstrom": [[6.141, 8.973, 7.374], [0.892, 2.064, 11.954], [9.391, 1.949, 9.134], [10.166, 5.298, 6.328], [0.872, 7.816, 10.018], [6.963, 2.756, 8.487], [8.342, 3.231, 9.283], [1.006, 7.734, 14.298], [1.742, 6.793, 5.556], [4.361, 8.652, 10.498], [8.683, 5.002, 6.934], [8.723, 0.503, 11.295], [8.331, 0.91, 12.883], [3.162, 9.481, 13.072], [5.403, 3.307, 6.529], [3.148, 7.397, 7.733], [1.824, 9.548, 8.057], [3.17, 6.574, 6.328], [3.683, 3.306, 8.507], [4.172, 9.455, 9.124], [5.541, 9.549, 11.142], [9.017, 0.192, 14.143], [9.076, 8.152, 11.302], [2.732, 2.729, 9.648], [4.575, 7.128, 10.134], [0.199, 6.823, 6.078], [8.494, 9.266, 6.65], [4.538, 7.1, 5.6], [6.724, 8.22, 5.079], [2.288, 1.145, 9.907], [3.282, 3.054, 11.216], [7.877, 6.436, 6.713], [0.592, 8.653, 8.644], [1.38, 3.63, 9.901], [10.077, 9.801, 9.128], [9.007, 0.433, 9.666], [0.189, 8.352, 11.407], [5.997, 9.525, 12.68], [7.638, 0.006, 8.888], [7.824, 7.217, 11.816], [4.694, 9.52, 13.691], [3.407, 5.007, 6.58], [8.854, 4.558, 8.508], [6.905, 8.216, 12.837], [5.357, 8.448, 6.017], [8.221, 6.162, 12.934], [4.016, 9.436, 6.359], [2.947, 1.196, 15.908], [8.147, 7.855, 5.868], [7.968, 3.675, 6.249], [6.979, 1.038, 6.541], [7.304, 10.127, 7.362], [1.717, 1.201, 16.858], [5.649, 5.913, 9.985], [2.903, 0.456, 12.449], [4.506, 4.257, 7.496], [0.11, 7.644, 7.48], [5.345, 5.358, 8.409], [6.696, 0.429, 12.987], [3.329, 9.028, 7.808], [9.567, 7.525, 5.1], [6.842, 2.643, 6.877], [8.019, 3.599, 10.767], [2.675, 8.02, 17.374], [3.266, 8.508, 11.74], [1.67, 0.727, 11.409], [5.263, 4.884, 11.111], [0.636, 7.511, 12.706], [7.062, 6.689, 10.451], [1.679, 3.456, 11.535], [0.733, 9.914, 11.53], [4.75, 6.482, 15.022], [10.476, 3.576, 23.919], [3.662, 9.259, 18.655], [1.65, 2.564, 17.892], [10.474, 10.266, 22.394], [5.225, 9.148, 22.106], [5.281, 3.056, 18.127], [5.08, 6.518, 19.774], [5.224, 6.426, 21.907], [5.225, 3.896, 22.097], [6.972, 3.577, 23.917], [3.462, 2.456, 19.807], [8.724, 9.151, 22.101], [5.374, 1.59, 19.687], [6.974, 5.015, 22.387], [10.477, 6.382, 23.859], [10.472, 1.133, 23.871], [8.993, 5.104, 18.283], [1.723, 9.146, 22.102], [0.042, 5.193, 20.302], [3.495, 5.143, 20.243], [1.724, 7.674, 23.491], [3.41, 10.453, 20.296], [3.495, 3.965, 18.331], [8.725, 3.901, 22.105], [5.167, 0.208, 18.183], [8.149, 7.847, 18.39], [8.761, 0.063, 18.115], [7.01, 9.478, 18.26], [5.232, 1.175, 21.91], [8.724, 6.428, 21.904], [3.471, 8.822, 23.921], [7.026, 10.492, 20.151], [3.317, 7.768, 20.008], [10.26, 7.964, 15.263], [8.67, 0.807, 16.105], [1.724, 2.427, 23.496], [8.828, 6.494, 19.684], [5.224, 7.675, 23.494], [7.095, 5.126, 16.341], [7.251, 2.126, 16.15], [10.476, 5.013, 22.388], [3.475, 6.38, 23.863], [1.729, 6.423, 21.905], [10.473, 8.823, 23.918], [3.474, 10.26, 22.393], [3.272, 6.365, 16.301], [6.974, 6.383, 23.862], [6.975, 8.824, 23.92], [8.725, 1.181, 21.91], [1.738, 1.267, 19.859], [1.726, 3.894, 22.101], [2.11, 8.995, 14.168], [3.476, 3.574, 23.918], [3.475, 5.012, 22.388], [8.724, 7.678, 23.489], [5.226, 2.429, 23.492], [3.477, 1.132, 23.862], [8.898, 1.313, 19.727], [1.72, 1.174, 21.913], [6.921, 5.703, 20.157], [7.201, 2.526, 19.695], [6.975, 10.266, 22.395], [0.079, 3.906, 18.623], [0.124, 7.606, 19.501], [3.444, 4.322, 16.301], [8.725, 2.428, 23.496], [4.484, 5.792, 18.024], [0.105, 2.565, 20.095], [6.979, 1.134, 23.87], [0.039, 0.048, 20.264], [5.456, 8.215, 18.732], [1.718, 6.532, 19.823], [1.999, 0.091, 18.133], [4.936, 3.362, 13.848], [0.254, 0.796, 16.326], [5.961, 2.76, 11.799], [9.432, 4.248, 12.57], [7.79, 7.266, 15.258], [7.264, 9.735, 16.246], [5.168, 1.129, 15.347], [7.38, 3.627, 17.756], [1.399, 4.636, 12.497], [1.925, 6.488, 14.792], [0.14, 8.923, 17.526], [3.656, 5.505, 12.888], [5.484, 4.459, 15.39], [8.159, 2.451, 13.158], [1.68, 5.238, 18.216], [9.248, 2.522, 17.918]]}, "structure_after_r2SCAN": {"cell_angstrom": [10.5, 10.5, 29.0], "elements": "O O O O O O Si Si O Si Si O Si Si O O O Si O O O O O Si O Si O O O O O O Si O O Si Si Si O Si O O O O Si O O O Si O O Si Si Si O Si O O O Si O Si O O O Si O O O Si O O O Hf O Hf O O Hf O O O O O Hf Hf O O O O O O Hf O Hf O O O O Hf O O O O O O Hf Hf Hf Hf O O Hf O O O Hf Hf O O O Hf O O O Hf Hf Hf O Hf O O O Hf Hf O O Hf O O O O O Hf O O O Sr Sr Sr O Sr In O O Sr Sr In O O O", "tags": "01001011010111000000111110000110010111011001010100001110001000111111111121122112221212221211211211112221111212112222212221212222212112111211211111111111111111111", "positions_angstrom": [[6.141, 8.973, 7.374], [0.957, 2.022, 11.982], [9.391, 1.949, 9.134], [10.166, 5.298, 6.328], [0.938, 7.801, 9.988], [6.963, 2.756, 8.487], [8.358, 3.23, 9.28], [1.291, 7.665, 14.236], [1.742, 6.793, 5.556], [4.467, 8.677, 10.492], [8.683, 5.002, 6.934], [8.791, 0.448, 11.222], [8.535, 0.829, 12.803], [3.342, 9.514, 13.076], [5.403, 3.307, 6.529], [3.148, 7.397, 7.733], [1.824, 9.548, 8.057], [3.17, 6.574, 6.328], [3.683, 3.306, 8.507], [4.172, 9.455, 9.124], [5.644, 9.622, 11.102], [9.49, 0.146, 13.892], [9.199, 8.109, 11.305], [2.76, 2.736, 9.67], [4.746, 7.162, 10.141], [0.199, 6.823, 6.078], [8.494, 9.266, 6.65], [4.538, 7.1, 5.6], [6.724, 8.22, 5.079], [2.349, 1.148, 9.916], [3.331, 3.066, 11.23], [7.877, 6.436, 6.713], [0.592, 8.653, 8.644], [1.406, 3.623, 9.954], [10.077, 9.801, 9.128], [9.027, 0.429, 9.622], [0.309, 8.323, 11.404], [6.145, 9.448, 12.625], [7.638, 0.006, 8.888], [7.946, 7.134, 11.73], [4.875, 9.513, 13.655], [3.407, 5.007, 6.58], [8.854, 4.558, 8.508], [6.957, 8.082, 12.696], [5.357, 8.448, 6.017], [8.368, 6.107, 12.863], [4.016, 9.436, 6.359], [3.549, 1.071, 15.492], [8.147, 7.855, 5.868], [7.968, 3.675, 6.249], [6.979, 1.038, 6.541], [7.304, 10.127, 7.362], [2.396, 1.073, 16.527], [5.744, 5.892, 9.96], [3.002, 0.464, 12.442], [4.506, 4.257, 7.496], [0.11, 7.644, 7.48], [5.345, 5.358, 8.409], [6.973, 0.238, 13.053], [3.329, 9.028, 7.808], [9.567, 7.525, 5.1], [6.842, 2.643, 6.877], [8.097, 3.601, 10.771], [3.114, 7.728, 17.47], [3.396, 8.543, 11.735], [1.754, 0.701, 11.419], [5.369, 4.822, 11.046], [0.825, 7.474, 12.673], [7.207, 6.605, 10.362], [1.725, 3.429, 11.581], [0.829, 9.885, 11.506], [5.085, 6.436, 14.852], [11.235, 3.468, 23.573], [4.362, 9.115, 18.409], [2.366, 2.423, 17.586], [11.233, 10.158, 22.048], [5.984, 9.04, 21.76], [5.963, 2.909, 17.754], [5.822, 6.385, 19.421], [5.983, 6.318, 21.561], [5.984, 3.788, 21.751], [7.731, 3.469, 23.57], [4.186, 2.347, 19.52], [9.483, 9.043, 21.755], [6.083, 1.473, 19.384], [7.733, 4.907, 22.041], [11.236, 6.274, 23.513], [11.231, 1.025, 23.525], [9.748, 5.033, 17.92], [2.482, 9.038, 21.756], [0.813, 5.088, 19.948], [4.228, 5.038, 19.895], [2.482, 7.566, 23.145], [4.15, 10.352, 19.963], [4.209, 3.82, 18.047], [9.484, 3.793, 21.759], [5.843, 0.094, 17.891], [8.851, 7.777, 18.176], [9.424, -0.018, 17.856], [7.682, 9.384, 18.004], [5.991, 1.067, 21.564], [9.483, 6.32, 21.558], [4.23, 8.714, 23.575], [7.712, 10.406, 19.852], [4.155, 7.67, 19.828], [10.591, 7.897, 15.251], [9.337, 0.705, 15.866], [2.483, 2.319, 23.15], [9.572, 6.374, 19.376], [5.983, 7.567, 23.148], [7.71, 5.07, 16.051], [8.008, 2.079, 15.925], [11.235, 4.905, 22.042], [4.234, 6.272, 23.517], [2.488, 6.315, 21.559], [11.232, 8.715, 23.572], [4.233, 10.152, 22.047], [3.641, 6.185, 16.16], [7.732, 6.275, 23.516], [7.734, 8.716, 23.574], [9.484, 1.073, 21.564], [2.456, 1.163, 19.521], [2.485, 3.786, 21.755], [2.324, 8.964, 14.172], [4.234, 3.466, 23.572], [4.234, 4.904, 22.042], [9.482, 7.57, 23.143], [5.985, 2.321, 23.146], [4.236, 1.024, 23.516], [9.621, 1.261, 19.419], [2.479, 1.066, 21.567], [7.663, 5.555, 19.808], [7.891, 2.438, 19.364], [7.734, 10.158, 22.049], [0.814, 3.817, 18.303], [0.827, 7.517, 19.334], [3.98, 4.19, 16.029], [9.484, 2.32, 23.15], [5.168, 5.646, 17.688], [0.847, 2.471, 19.786], [7.738, 1.026, 23.524], [0.784, -0.054, 19.884], [6.134, 8.06, 18.302], [2.488, 6.508, 19.45], [2.757, -0.032, 17.781], [5.383, 3.329, 13.726], [0.908, 0.687, 16.061], [6.087, 2.625, 11.642], [9.511, 4.152, 12.649], [8.222, 7.272, 15.114], [7.868, 9.685, 16.019], [5.835, 1.165, 15.277], [8.086, 3.584, 17.455], [1.474, 4.58, 12.585], [2.242, 6.433, 14.709], [0.753, 8.881, 17.42], [3.859, 5.29, 12.869], [6.015, 4.52, 15.165], [8.238, 2.342, 13.087], [2.399, 5.144, 17.868], [9.961, 2.446, 17.652]]}, "run_times": ["melt and quench of 2 cells with the learned potential PET-MAD, 64 runs (161 atoms): 3,834 to 8,552 s each on 4 vCPUs (AMD EPYC).", "r²SCAN relaxation, 128 runs (161 atoms): 103 to 1,333 s each on 16 vCPUs (AMD EPYC, Intel Xeon).", "HSE06 single point, 4 runs (161 atoms): 414 to 574 s each on 16 vCPUs (AMD EPYC)."]}